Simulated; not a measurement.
{"formula": "Ba3La4O9", "space_group": "R3", "property": "surface energy and band edges", "of": {"face": "(1 0 -1 1)", "terminations": ["half a plane of La, with LaO at 0.69 Å and O at 1.29 Å beneath it as cut", "half a plane of La, with BaO at 0.69 Å and O at 0.99 Å beneath it as cut"]}, "method": {"name": "r²SCAN on a slab", "program": "dft"}, "notes": ["Those differ slightly, which adds to the error of any difference between the runs, and can by itself fail a check.", "The cut leaves half of one plane on each side, and a face that ends in a whole plane can have very different values.", "The cut breaks 8.5 La–O (2.32 to 2.72 Å) and 6.8 Ba–O (2.60 to 2.92 Å) bonds per nm², for the two new faces together.", "The slab's two sides differ, so its energy and stress are their means, and any pair of numbers is in the order of the terminations.", "The slab is bare and stoichiometric. A learned potential (PET-OMat) chose its cut.", "The remaining notes are on the crystal's structure and ground state.", "The gap in r²SCAN is typically 20 to 30% too narrow, by our tests."], "caution": "Some of these results are doubtful; see the notes after them.", "values": {"mean_surface_energy_J_per_m2": null, "ionisation_energy_eV": null, "electron_affinity_eV": null}, "structure": {"cell": {"a": 6.364, "c": 27.08}, "sites": [["Ba", "3a", 0, 0, 0], ["Ba", "3a", 0, 0, 0.1722], ["Ba", "3a", 0, 0, 0.5729], ["La", "3a", 0, 0, 0.305], ["La", "3a", 0, 0, 0.4324], ["La", "3a", 0, 0, 0.7401], ["La", "3a", 0, 0, 0.8691], ["O", "9b", 0.0183, 0.6154, 0.0333], ["O", "9b", 0.0732, 0.3376, 0.92], ["O", "9b", 0.0776, 0.7357, 0.4791]], "relaxed_in": "r²SCAN", "starting_structure": "a calculated one from the Alexandria database", "slab": {"atoms": 96, "thickness_A": 16.2, "surface_cell": {"a": 9.75, "b": 12.73, "gamma": 70.9}}}, "ground_state": {"method": "r²SCAN", "program": "dft", "energy_above_hull_meV_per_atom": 55, "magnetic_order": "none"}, "notes_on_the_results": {"notes": ["As cut, the slab has an electric field inside, from a polar cut or from charge that passes between its sides, and it wasn't relaxed. Another termination of this face needn't have one. Such a field tilts a slab's levels, and makes its energy depend on its thickness. So its figures are unreliable, and none is given as a value."], "on_the_method": {"known_error": "None applies, since it gives no value."}}, "run_times": {"this_property": ["The learned potential PET-OMat, first guess at the structure, which DFT may not use (16 atoms): 8 s on 4 vCPUs (Intel Xeon).", "The learned potential PET-OMat, screening and relaxations of candidate slabs, 6 runs (at most 128 atoms): from 1.7 min (1 face) to 11 min (15 faces) on 16 vCPUs (AMD EPYC), summing to 26 min.", "r²SCAN single point, 2 runs (48 atoms, cell with vacuum): 77 s (16 k-points) and 3.3 min (81 k-points) on 16 vCPUs (AMD EPYC).", "r²SCAN single point, 4 runs (16 atoms): from 25 s (48 k-points) to 35 s (60 k-points) on 4 vCPUs (AMD EPYC), summing to 1.9 min.", "r²SCAN single point, 20 runs: from 20 s (32 atoms, 30 k-points) to 8.6 min (96 atoms, 30 k-points, cell with vacuum) on 16 vCPUs (AMD EPYC), summing to 54 min.", "r²SCAN single point, 3 runs (cell with vacuum): from 7.2 min (128 atoms, 27 k-points) to 8.7 min (160 atoms, 25 k-points) on 32 vCPUs (AMD EPYC), summing to 24 min.", "r²SCAN single point (16 atoms, 648 k-points): 53 s on 16 vCPUs (AMD EPYC).", "r²SCAN single point, 3 runs: from 12 s (16 atoms, 44 k-points) to 70 s (32 atoms, 28 k-points) on 4 vCPUs, summing to 1.9 min.", "r²SCAN single point with band energies (16 atoms, 25 k-points, bands at 1 k-point): 10 s on 4 vCPUs (AMD EPYC).", "HSE06 single point with band energies (16 atoms, 25 k-points, bands at 2 k-points): 17 s on 16 vCPUs (AMD EPYC).", "Together these used 36 vCPU-hours.", "These runs were for 11 cuts of its faces together."]}}